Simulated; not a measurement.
{"material": "amorphous B₀.₅Si₀.₅O₀.₃₉N₀.₉₁ on InGaAs₂", "family": "amorphous insulators on silicon, germanium and other cubic channels", "design": {"channel": "InGaAs2", "host": "Si", "guest": "B", "share": 0.5, "nitrogen": 0.7}, "what": "one periodic stack of amorphous B₀.₅Si₀.₅O₀.₃₉N₀.₉₁ and InGaAs₂(001), with two interfaces", "formula": "Ga24In24As40B42N82O36Si42", "method": "A stack is periodic, with two abrupt interfaces on InGaAs₂(001), and has no native oxide, interlayer, hydrogen or fixed charge. Both of the channel's faces end in Ga and In. The insulator has just enough extra anions to take the electrons of the faces' cut bonds. The channel is an unstrained, ordered cell of eight atoms, and not a random alloy. The insulator was melted and quenched between the faces by the learned potential PET-MAD, with every mass set to 25 u, under restraints that keep the channel whole, its back bonds free of anions, the anions apart and the film unpolarised. Then r²SCAN relaxed it for up to about eight steps at one k-point, with the channel's inner planes held, and lined up the two sides by the potentials at their atoms. The insulator's edges are medians over 4 cells of the glass alone, which PET-MAD quenched and r²SCAN relaxed. They are from PBE0 with 1/ε∞ of exact exchange, in one snapshot of PET-MAD's zero-point and 300 K vibrations. The channel's edges are HSE06's at r²SCAN's lattice, with the valence edge raised as spin–orbit coupling raises r²SCAN's. The code is our DFT code, but for the channel's lattice and spin–orbit shift and the glass's ε∞, which are VASP's.", "check_against_measurements": {"summary": "This method failed its check, against internal photoemission from one group on 12 channels and photoemission from seven groups on silicon. Between channels, a change in the insulator's conduction edge over the channel's valence edge was 0.68 eV off (root mean square), where 0.5 was allowed and predicting no change gives 0.70. A change of insulator was 0.69 eV off for electrons, against 0.64, and 0.87 for holes, against 0.92. Without silica, both were about twice as far off as predicting no change. Against internal photoemission, the conduction edges of insulators other than silica lay 0.5 eV too low on silicon, on average, and 0.5 eV too high on germanium. Barriers for holes were 0.7 eV too high on average, and Al₂O₃'s and HfO₂'s on silicon 0.9 to 2.3 eV too high. Nine of the alloy channels weren't compared, SiGe among them. The channel's gap, which the barrier for electrons subtracts, is unchecked, as are the density, the permittivity and the bonds.", "properties": {}}, "caveats": ["The potential feels no long-range field, and it sets where the ions near the interface end up, and so the interface's dipole. Melting eight pairs again in r²SCAN moved their mean barriers by up to 0.7 eV, and the standard errors leave that out.", "A stack has a gap if r²SCAN gives it over 0.3 eV at its one k-point. The others are averaged in, and the mean is unsound if they are the majority.", "By our own rule, a cell is partly crystallised if its cations' strongest Bragg peak is over half a perfect crystal's. Glassy ones have 0.15 to 0.4 of it, and some lie between.", "The hybrid's gaps of these glasses can miss those of real films by about 2 eV either way. Silica's is 9.9 eV against a measured 8.9 (Afanas'ev and Stesmans, 2000)."], "this_stack": {"electron_barrier_ev": null, "hole_barrier_ev": null, "r2scan_gap_at_one_k_point_ev": 0.016}, "mean_of_all_stacks": {"electron_barrier_ev": null, "hole_barrier_ev": null, "percent_with_a_gap": 20.0}, "partly_crystallised": false, "strongest_bragg_peak_of_the_cations": 0.148, "mean_atom_of_the_channel_faces": {"bonds_to_insulator_anions": 1.938, "bonds_to_insulator_cations": 0.25, "bonds_along_the_face": 0.0, "share_with_under_four_bonds": 0.188}, "largest_force_left_ev_angstrom": 0.097, "quench_ps": 13.8, "structure_from_learned_potential": {"lattice_angstrom": [[11.782, 0.0, 0.0], [0.0, 11.782, 0.0], [0.0, 0.0, 36.061]], "sites_fractional": [["Ga", 0.963, 0.9768, 0.4062], ["In", 0.3186, 0.306, 0.4106], ["Ga", 0.0221, 0.5489, 0.397], ["In", 0.2675, 0.7636, 0.4029], ["Ga", 0.515, 0.9708, 0.403], ["In", 0.7882, 0.269, 0.4209], ["Ga", 0.517, 0.506, 0.4061], ["In", 0.761, 0.6935, 0.414], ["As", 0.126, 0.3766, 0.3728], ["As", 0.405, 0.1334, 0.3712], ["As", 0.1231, 0.892, 0.3656], ["As", 0.3948, 0.6267, 0.3648], ["As", 0.6345, 0.3678, 0.3722], ["As", 0.8755, 0.1303, 0.3692], ["As", 0.6311, 0.849, 0.3659], ["As", 0.8884, 0.6408, 0.3573], ["Ga", 0.0023, 0.2488, 0.3279], ["In", 0.2619, 0.0154, 0.327], ["Ga", 0.016, 0.7676, 0.3231], ["In", 0.252, 0.5024, 0.3269], ["Ga", 0.5117, 0.254, 0.3276], ["In", 0.7457, 0.9973, 0.3269], ["Ga", 0.5038, 0.7501, 0.3244], ["In", 0.7481, 0.4966, 0.3259], ["As", 0.1151, 0.125, 0.2859], ["As", 0.385, 0.375, 0.2859], ["As", 0.1151, 0.625, 0.2859], ["As", 0.385, 0.875, 0.2859], ["As", 0.6151, 0.125, 0.2859], ["As", 0.885, 0.375, 0.2859], ["As", 0.6151, 0.625, 0.2859], ["As", 0.885, 0.875, 0.2859], ["Ga", 0.0, 0.0, 0.245], ["In", 0.25, 0.25, 0.245], ["Ga", 0.0, 0.5, 0.245], ["In", 0.25, 0.75, 0.245], ["Ga", 0.5, 0.0, 0.245], ["In", 0.75, 0.25, 0.245], ["Ga", 0.5, 0.5, 0.245], ["In", 0.75, 0.75, 0.245], ["As", 0.1151, 0.375, 0.2042], ["As", 0.385, 0.125, 0.2042], ["As", 0.1151, 0.875, 0.2042], ["As", 0.385, 0.625, 0.2042], ["As", 0.6151, 0.375, 0.2042], ["As", 0.885, 0.125, 0.2042], ["As", 0.6151, 0.875, 0.2042], ["As", 0.885, 0.625, 0.2042], ["Ga", 0.0, 0.25, 0.1634], ["In", 0.25, 0.0, 0.1634], ["Ga", 0.0, 0.75, 0.1634], ["In", 0.25, 0.5, 0.1634], ["Ga", 0.5, 0.25, 0.1634], ["In", 0.75, 0.0, 0.1634], ["Ga", 0.5, 0.75, 0.1634], ["In", 0.75, 0.5, 0.1634], ["As", 0.1151, 0.125, 0.1225], ["As", 0.385, 0.375, 0.1225], ["As", 0.1151, 0.625, 0.1225], ["As", 0.385, 0.875, 0.1225], ["As", 0.6151, 0.125, 0.1225], ["As", 0.885, 0.375, 0.1225], ["As", 0.6151, 0.625, 0.1225], ["As", 0.885, 0.875, 0.1225], ["Ga", 0.9973, 0.0053, 0.0829], ["In", 0.2412, 0.2648, 0.0809], ["Ga", 0.9899, 0.5156, 0.0801], ["In", 0.2427, 0.7597, 0.0841], ["Ga", 0.4961, 0.002, 0.0835], ["In", 0.7404, 0.2634, 0.0806], ["Ga", 0.4975, 0.4987, 0.0815], ["In", 0.7516, 0.7492, 0.0799], ["As", 0.1166, 0.4072, 0.0385], ["As", 0.3782, 0.1295, 0.0438], ["As", 0.1377, 0.9084, 0.0426], ["As", 0.37, 0.6299, 0.046], ["As", 0.6237, 0.4043, 0.0369], ["As", 0.8778, 0.1264, 0.0424], ["As", 0.6171, 0.8904, 0.0424], ["As", 0.88, 0.6321, 0.0338], ["Ga", 0.0051, 0.257, 0.0106], ["In", 0.2466, 0.0469, 0.9913], ["Ga", 0.9962, 0.7942, 0.0134], ["In", 0.2165, 0.5759, 0.9931], ["Ga", 0.5295, 0.2356, 0.0153], ["In", 0.7273, 0.031, 0.996], ["Ga", 0.4828, 0.7677, 0.011], ["In", 0.7024, 0.5492, 0.9631], ["N", 0.028, 0.1698, 0.5563], ["N", 0.4073, 0.0955, 0.6075], ["O", 0.8731, 0.4896, 0.5805], ["N", 0.887, 0.7596, 0.9235], ["Si", 0.0331, 0.7732, 0.9316], ["B", 0.1373, 0.2629, 0.7889], ["B", 0.9205, 0.2027, 0.5406], ["N", 0.3866, 0.4187, 0.8591], ["Si", 0.1106, 0.2626, 0.5858], ["B", 0.3638, 0.785, 0.8147], ["O", 0.938, 0.4566, 0.6496], ["O", 0.2656, 0.9478, 0.6595], ["B", 0.3654, 0.881, 0.6735], ["Si", 0.2261, 0.8182, 0.8751], ["N", 0.2715, 0.5299, 0.4966], ["N", 0.6839, 0.1888, 0.5543], ["Si", 0.1493, 0.0798, 0.8343], ["Si", 0.3943, 0.8513, 0.4678], ["N", 0.161, 0.4846, 0.8961], ["N", 0.72, 0.7428, 0.4815], ["O", 0.819, 0.6587, 0.8588], ["Si", 0.9255, 0.5031, 0.4726], ["B", 0.864, 0.2743, 0.9434], ["N", 0.3247, 0.8987, 0.8975], ["N", 0.0383, 0.3889, 0.578], ["Si", 0.7214, 0.5961, 0.835], ["N", 0.1976, 0.4216, 0.7111], ["Si", 0.4273, 0.6747, 0.9492], ["B", 0.5517, 0.6714, 0.8332], ["B", 0.2567, 0.9038, 0.7958], ["N", 0.7651, 0.9183, 0.9522], ["O", 0.2828, 0.2071, 0.4694], ["Si", 0.7237, 0.7839, 0.6346], ["O", 0.1038, 0.1966, 0.9141], ["B", 0.4992, 0.2363, 0.7065], ["N", 0.6537, 0.5277, 0.7493], ["N", 0.5486, 0.9035, 0.9275], ["Si", 0.5877, 0.6536, 0.4723], ["O", 0.0836, 0.2415, 0.4615], ["B", 0.3219, 0.2644, 0.7585], ["B", 0.0948, 0.6938, 0.5923], ["B", 0.725, 0.504, 0.7184], ["N", 0.5244, 0.2757, 0.9154], ["B", 0.3501, 0.9921, 0.5384], ["Si", 0.637, 0.6718, 0.7606], ["B", 0.9236, 0.3967, 0.564], ["N", 0.7757, 0.3969, 0.7074], ["N", 0.3342, 0.0412, 0.9417], ["N", 0.0184, 0.8549, 0.444], ["Si", 0.679, 0.4293, 0.7878], ["O", 0.3824, 0.8589, 0.7091], ["N", 0.7851, 0.5871, 0.6958], ["Si", 0.3927, 0.2012, 0.5003], ["O", 0.8483, 0.5554, 0.5061], ["B", 0.4143, 0.8111, 0.7439], ["N", 0.0642, 0.4423, 0.4856], ["N", 0.7954, 0.7852, 0.6751], ["N", 0.0405, 0.072, 0.677], ["B", 0.3314, 0.1619, 0.5763], ["N", 0.3933, 0.9142, 0.5116], ["B", 0.2897, 0.0135, 0.9035], ["O", 0.9586, 0.9516, 0.5812], ["N", 0.6828, 0.634, 0.5486], ["Si", 0.5123, 0.1689, 0.6325], ["N", 0.2586, 0.8345, 0.8286], ["B", 0.8053, 0.8514, 0.7516], ["B", 0.857, 0.885, 0.8214], ["N", 0.8928, 0.7743, 0.5366], ["N", 0.6172, 0.9748, 0.4432], ["N", 0.6106, 0.159, 0.9794], ["B", 0.6085, 0.274, 0.571], ["O", 0.0694, 0.2512, 0.629], ["N", 0.7615, 0.2683, 0.9317], ["B", 0.8485, 0.1035, 0.4788], ["Si", 0.9858, 0.4933, 0.6093], ["Si", 0.9953, 0.0316, 0.5465], ["Si", 0.5708, 0.6795, 0.5773], ["N", 0.3278, 0.5714, 0.9471], ["N", 0.9679, 0.2765, 0.9588], ["B", 0.3971, 0.6974, 0.8756], ["O", 0.5025, 0.7848, 0.5564], ["Si", 0.6258, 0.0868, 0.4729], ["Si", 0.2574, 0.4034, 0.8796], ["N", 0.2955, 0.7506, 0.4618], ["N", 0.8633, 0.3095, 0.5427], ["N", 0.3596, 0.841, 0.7772], ["N", 0.8087, 0.1608, 0.709], ["O", 0.184, 0.9772, 0.7272], ["B", 0.022, 0.3395, 0.4652], ["O", 0.4636, 0.2318, 0.8416], ["N", 0.6221, 0.5962, 0.4315], ["O", 0.4059, 0.3377, 0.5095], ["B", 0.779, 0.7037, 0.7042], ["B", 0.6728, 0.8935, 0.9277], ["N", 0.2955, 0.9272, 0.5726], ["N", 0.6512, 0.9906, 0.5093], ["B", 0.2846, 0.4862, 0.7103], ["O", 0.7256, 0.3054, 0.7731], ["N", 0.4121, 0.4311, 0.4387], ["N", 0.448, 0.224, 0.6696], ["N", 0.438, 0.7173, 0.8372], ["N", 0.937, 0.6127, 0.4426], ["Si", 0.8151, 0.7705, 0.8834], ["N", 0.9103, 0.3699, 0.4526], ["Si", 0.0378, 0.7928, 0.5289], ["N", 0.2463, 0.2358, 0.5825], ["O", 0.021, 0.0789, 0.7519], ["N", 0.3905, 0.236, 0.7266], ["B", 0.2411, 0.8168, 0.5614], ["N", 0.5946, 0.7226, 0.6217], ["B", 0.071, 0.2172, 0.9488], ["O", 0.3547, 0.341, 0.785], ["B", 0.6949, 0.0059, 0.6484], ["Si", 0.791, 0.6781, 0.5191], ["N", 0.7468, 0.1661, 0.4684], ["N", 0.4282, 0.8677, 0.6397], ["B", 0.0085, 0.9066, 0.8661], ["Si", 0.2164, 0.5994, 0.9162], ["N", 0.185, 0.0013, 0.7923], ["B", 0.3425, 0.2097, 0.6901], ["N", 0.0857, 0.8384, 0.89], ["Si", 0.5972, 0.5108, 0.5416], ["Si", 0.0734, 0.3832, 0.7301], ["N", 0.6827, 0.8125, 0.8962], ["N", 0.6415, 0.9058, 0.6354], ["Si", 0.4107, 0.4566, 0.4847], ["N", 0.5201, 0.7832, 0.4754], ["B", 0.207, 0.1866, 0.8958], ["N", 0.2338, 0.166, 0.6789], ["N", 0.7449, 0.7479, 0.74], ["N", 0.3042, 0.742, 0.5379], ["B", 0.5639, 0.7988, 0.9051], ["O", 0.1262, 0.1802, 0.9811], ["Si", 0.0434, 0.9694, 0.4717], ["B", 0.692, 0.1578, 0.6884], ["N", 0.062, 0.6111, 0.6121], ["B", 0.4419, 0.6263, 0.7251], ["N", 0.23, 0.0797, 0.8767], ["N", 0.4997, 0.7141, 0.7413], ["O", 0.804, 0.9874, 0.662], ["O", 0.5068, 0.1598, 0.478], ["B", 0.1271, 0.0271, 0.7575], ["N", 0.7714, 0.4822, 0.8165], ["N", 0.6467, 0.3757, 0.5496], ["N", 0.0214, 0.2672, 0.7057], ["Si", 0.8546, 0.8629, 0.5733], ["O", 0.5389, 0.6517, 0.9765], ["N", 0.2891, 0.2736, 0.8979], ["B", 0.1689, 0.4815, 0.4921], ["Si", 0.0964, 0.2108, 0.6699], ["Si", 0.7421, 0.2765, 0.7303], ["O", 0.7501, 0.9527, 0.5707], ["N", 0.8259, 0.8837, 0.7879], ["N", 0.6172, 0.2223, 0.7123], ["O", 0.5467, 0.2675, 0.6019], ["N", 0.9797, 0.8654, 0.9678], ["Si", 0.43, 0.2852, 0.8829], ["N", 0.5263, 0.5404, 0.4996], ["O", 0.5993, 0.6, 0.8593], ["Si", 0.8853, 0.4789, 0.6904], ["Si", 0.177, 0.0342, 0.6869], ["B", 0.1718, 0.1659, 0.4661], ["N", 0.4776, 0.7097, 0.9055], ["Si", 0.3505, 0.9674, 0.6148], ["O", 0.8232, 0.7724, 0.6043], ["B", 0.5455, 0.8356, 0.6321], ["Si", 0.9581, 0.1332, 0.7135], ["N", 0.1221, 0.7821, 0.5693], ["N", 0.0955, 0.7016, 0.4968], ["N", 0.1281, 0.2139, 0.8238], ["Si", 0.0435, 0.7141, 0.4505], ["O", 0.385, 0.9192, 0.4285], ["N", 0.9309, 0.0485, 0.4576], ["O", 0.041, 0.9996, 0.8473], ["Si", 0.4394, 0.3534, 0.8197], ["Si", 0.729, 0.0565, 0.5418], ["O", 0.9854, 0.4877, 0.7209], ["O", 0.8488, 0.9191, 0.7225], ["N", 0.0576, 0.936, 0.5175], ["N", 0.8895, 0.8733, 0.858], ["N", 0.1215, 0.6691, 0.9463], ["O", 0.2164, 0.2197, 0.7611], ["B", 0.4115, 0.8088, 0.5346], ["B", 0.8685, 0.8525, 0.9496], ["Si", 0.6285, 0.2327, 0.9396], ["N", 0.3832, 0.805, 0.9706], ["N", 0.3614, 0.1145, 0.5379], ["N", 0.638, 0.6925, 0.8061], ["Si", 0.4043, 0.9099, 0.9383], ["Si", 0.2443, 0.6813, 0.4981], ["N", 0.6448, 0.1148, 0.6526], ["O", 0.1569, 0.0519, 0.4643], ["O", 0.0759, 0.3545, 0.7744], ["O", 0.551, 0.4111, 0.8037], ["N", 0.2765, 0.6859, 0.8832], ["B", 0.7408, 0.2977, 0.5437], ["N", 0.8688, 0.0947, 0.5238], ["B", 0.8198, 0.8987, 0.6866], ["N", 0.3754, 0.5547, 0.7097], ["O", 0.1286, 0.6528, 0.4197], ["O", 0.5097, 0.5545, 0.5747], ["Si", 0.6357, 0.8743, 0.4787]]}, "structure_after_r2scan": {"lattice_angstrom": [[11.782, 0.0, 0.0], [0.0, 11.782, 0.0], [0.0, 0.0, 36.061]], "sites_fractional": [["Ga", 0.9603, 0.9635, 0.407], ["In", 0.31, 0.2862, 0.4104], ["Ga", 0.0166, 0.5306, 0.396], ["In", 0.2607, 0.7464, 0.4039], ["Ga", 0.5077, 0.9497, 0.4039], ["In", 0.7814, 0.2454, 0.4222], ["Ga", 0.5115, 0.4862, 0.4063], ["In", 0.7593, 0.6703, 0.4159], ["As", 0.1226, 0.3644, 0.3724], ["As", 0.4037, 0.1203, 0.3717], ["As", 0.1213, 0.8813, 0.3671], ["As", 0.394, 0.617, 0.3656], ["As", 0.6321, 0.3531, 0.3721], ["As", 0.8762, 0.1191, 0.3692], ["As", 0.6298, 0.8354, 0.3662], ["As", 0.8857, 0.633, 0.3576], ["Ga", 0.9992, 0.2444, 0.3279], ["In", 0.2568, 0.0092, 0.3278], ["Ga", 0.0115, 0.7632, 0.3237], ["In", 0.2481, 0.4974, 0.3274], ["Ga", 0.507, 0.2473, 0.3277], ["In", 0.74, 0.9909, 0.3278], ["Ga", 0.4985, 0.7445, 0.3245], ["In", 0.7421, 0.4904, 0.3264], ["As", 0.1151, 0.125, 0.2859], ["As", 0.385, 0.375, 0.2859], ["As", 0.1151, 0.625, 0.2859], ["As", 0.385, 0.875, 0.2859], ["As", 0.6151, 0.125, 0.2859], ["As", 0.885, 0.375, 0.2859], ["As", 0.6151, 0.625, 0.2859], ["As", 0.885, 0.875, 0.2859], ["Ga", 0.0, 0.0, 0.245], ["In", 0.25, 0.25, 0.245], ["Ga", 0.0, 0.5, 0.245], ["In", 0.25, 0.75, 0.245], ["Ga", 0.5, 0.0, 0.245], ["In", 0.75, 0.25, 0.245], ["Ga", 0.5, 0.5, 0.245], ["In", 0.75, 0.75, 0.245], ["As", 0.1151, 0.375, 0.2042], ["As", 0.385, 0.125, 0.2042], ["As", 0.1151, 0.875, 0.2042], ["As", 0.385, 0.625, 0.2042], ["As", 0.6151, 0.375, 0.2042], ["As", 0.885, 0.125, 0.2042], ["As", 0.6151, 0.875, 0.2042], ["As", 0.885, 0.625, 0.2042], ["Ga", 0.0, 0.25, 0.1634], ["In", 0.25, 0.0, 0.1634], ["Ga", 0.0, 0.75, 0.1634], ["In", 0.25, 0.5, 0.1634], ["Ga", 0.5, 0.25, 0.1634], ["In", 0.75, 0.0, 0.1634], ["Ga", 0.5, 0.75, 0.1634], ["In", 0.75, 0.5, 0.1634], ["As", 0.1151, 0.125, 0.1225], ["As", 0.385, 0.375, 0.1225], ["As", 0.1151, 0.625, 0.1225], ["As", 0.385, 0.875, 0.1225], ["As", 0.6151, 0.125, 0.1225], ["As", 0.885, 0.375, 0.1225], ["As", 0.6151, 0.625, 0.1225], ["As", 0.885, 0.875, 0.1225], ["Ga", 0.998, 0.003, 0.0822], ["In", 0.2427, 0.2614, 0.0806], ["Ga", 0.9898, 0.5098, 0.0808], ["In", 0.2421, 0.7604, 0.0839], ["Ga", 0.495, 0.0011, 0.0827], ["In", 0.7461, 0.2563, 0.0799], ["Ga", 0.4972, 0.4986, 0.0821], ["In", 0.7483, 0.7509, 0.0802], ["As", 0.108, 0.3938, 0.0387], ["As", 0.374, 0.124, 0.0417], ["As", 0.1327, 0.9025, 0.0407], ["As", 0.3629, 0.6185, 0.0475], ["As", 0.6203, 0.3954, 0.0376], ["As", 0.8717, 0.1123, 0.0406], ["As", 0.6074, 0.8809, 0.0411], ["As", 0.8743, 0.6256, 0.0353], ["Ga", 0.9964, 0.2449, 0.0087], ["In", 0.2392, 0.0409, 0.989], ["Ga", 0.991, 0.7838, 0.0129], ["In", 0.2061, 0.5575, 0.9963], ["Ga", 0.5302, 0.2252, 0.014], ["In", 0.7213, 0.0108, 0.9935], ["Ga", 0.4734, 0.7519, 0.0111], ["In", 0.699, 0.5405, 0.9746], ["N", 0.018, 0.1385, 0.5577], ["N", 0.3919, 0.0625, 0.6077], ["O", 0.8608, 0.4588, 0.5805], ["N", 0.8707, 0.7234, 0.9255], ["Si", 0.0174, 0.7415, 0.9326], ["B", 0.1146, 0.2217, 0.7871], ["B", 0.9112, 0.1715, 0.542], ["N", 0.3686, 0.3811, 0.8606], ["Si", 0.1012, 0.2329, 0.5869], ["B", 0.3413, 0.7432, 0.815], ["O", 0.9199, 0.4222, 0.6496], ["O", 0.2459, 0.907, 0.6589], ["B", 0.3456, 0.838, 0.6731], ["Si", 0.2076, 0.781, 0.8757], ["N", 0.2655, 0.5028, 0.4966], ["N", 0.6745, 0.1574, 0.5555], ["Si", 0.1259, 0.0348, 0.8337], ["Si", 0.3879, 0.8252, 0.4686], ["N", 0.1481, 0.4495, 0.9013], ["N", 0.7132, 0.7155, 0.4831], ["O", 0.7948, 0.6109, 0.863], ["Si", 0.9208, 0.4771, 0.4728], ["B", 0.8487, 0.2784, 0.942], ["N", 0.3053, 0.8647, 0.8974], ["N", 0.0266, 0.3582, 0.5792], ["Si", 0.6968, 0.554, 0.8379], ["N", 0.1794, 0.3754, 0.7097], ["Si", 0.4152, 0.6468, 0.9507], ["B", 0.5286, 0.6287, 0.8343], ["B", 0.2352, 0.8607, 0.7958], ["N", 0.75, 0.8906, 0.9511], ["O", 0.2759, 0.1788, 0.469], ["Si", 0.707, 0.749, 0.6353], ["O", 0.0798, 0.1677, 0.9116], ["B", 0.4803, 0.1994, 0.7072], ["N", 0.6377, 0.4869, 0.7508], ["N", 0.5322, 0.8739, 0.9264], ["Si", 0.5823, 0.6271, 0.4726], ["O", 0.0776, 0.2149, 0.4606], ["B", 0.3037, 0.2219, 0.7598], ["B", 0.0818, 0.661, 0.5932], ["B", 0.7096, 0.4649, 0.7198], ["N", 0.5066, 0.2493, 0.9184], ["B", 0.3413, 0.9623, 0.5388], ["Si", 0.6152, 0.6307, 0.7618], ["B", 0.9126, 0.3653, 0.5646], ["N", 0.7601, 0.3582, 0.7085], ["N", 0.3197, 0.0122, 0.9397], ["N", 0.011, 0.8296, 0.4442], ["Si", 0.6569, 0.3877, 0.7881], ["O", 0.3592, 0.8092, 0.7083], ["N", 0.7668, 0.549, 0.6968], ["Si", 0.3839, 0.1725, 0.5006], ["O", 0.8411, 0.528, 0.5058], ["B", 0.39, 0.764, 0.7436], ["N", 0.0579, 0.415, 0.4862], ["N", 0.7735, 0.7484, 0.6766], ["N", 0.0226, 0.0338, 0.6763], ["B", 0.3193, 0.1316, 0.5764], ["N", 0.387, 0.8842, 0.5127], ["B", 0.27, 0.9801, 0.9024], ["O", 0.9489, 0.9201, 0.5827], ["N", 0.6729, 0.6021, 0.5489], ["Si", 0.4959, 0.1362, 0.633], ["N", 0.2369, 0.7946, 0.8292], ["B", 0.7781, 0.8125, 0.7529], ["B", 0.8317, 0.8428, 0.8224], ["N", 0.8843, 0.7426, 0.5384], ["N", 0.6096, 0.9484, 0.4441], ["N", 0.6195, 0.1516, 0.9793], ["B", 0.5968, 0.2415, 0.5718], ["O", 0.0601, 0.2173, 0.6297], ["N", 0.7449, 0.294, 0.9308], ["B", 0.8402, 0.0763, 0.4799], ["Si", 0.9714, 0.4617, 0.6101], ["Si", 0.9849, 0.0007, 0.5481], ["Si", 0.5591, 0.6455, 0.5777], ["N", 0.3167, 0.5425, 0.9504], ["N", 0.9519, 0.2613, 0.9571], ["B", 0.3795, 0.661, 0.8766], ["O", 0.4928, 0.7522, 0.5568], ["Si", 0.6185, 0.0597, 0.474], ["Si", 0.2455, 0.37, 0.8841], ["N", 0.2887, 0.725, 0.4624], ["N", 0.8535, 0.2778, 0.5432], ["N", 0.335, 0.7948, 0.7769], ["N", 0.7891, 0.1219, 0.7094], ["O", 0.1619, 0.9323, 0.7267], ["B", 0.0159, 0.3124, 0.4655], ["O", 0.4507, 0.194, 0.8447], ["N", 0.6205, 0.5716, 0.4317], ["O", 0.3981, 0.3097, 0.5085], ["B", 0.7564, 0.6657, 0.7051], ["B", 0.6564, 0.8613, 0.9273], ["N", 0.2827, 0.8968, 0.5725], ["N", 0.6446, 0.9624, 0.5098], ["B", 0.2673, 0.44, 0.7097], ["O", 0.7074, 0.266, 0.7737], ["N", 0.405, 0.4092, 0.4381], ["N", 0.4295, 0.1887, 0.6702], ["N", 0.4165, 0.677, 0.8378], ["N", 0.932, 0.5859, 0.4422], ["Si", 0.7976, 0.7275, 0.8853], ["N", 0.9043, 0.3442, 0.4531], ["Si", 0.0285, 0.7622, 0.53], ["N", 0.2366, 0.2084, 0.5819], ["O", 0.001, 0.0377, 0.7512], ["N", 0.3725, 0.1976, 0.7279], ["B", 0.2306, 0.7856, 0.5622], ["N", 0.5792, 0.6861, 0.6222], ["B", 0.052, 0.1984, 0.9462], ["O", 0.3326, 0.2927, 0.7885], ["B", 0.6769, 0.9704, 0.6489], ["Si", 0.7826, 0.648, 0.5207], ["N", 0.7393, 0.1391, 0.469], ["N", 0.4118, 0.8321, 0.6397], ["B", 0.988, 0.8633, 0.8659], ["Si", 0.2032, 0.5675, 0.9198], ["N", 0.1628, 0.9585, 0.7919], ["B", 0.3251, 0.1709, 0.6911], ["N", 0.0669, 0.7997, 0.8902], ["Si", 0.5882, 0.4788, 0.5414], ["Si", 0.054, 0.343, 0.729], ["N", 0.6667, 0.7753, 0.8972], ["N", 0.6241, 0.8709, 0.6353], ["Si", 0.4037, 0.43, 0.4843], ["N", 0.5139, 0.7559, 0.4746], ["B", 0.1847, 0.1522, 0.895], ["N", 0.2175, 0.1235, 0.6801], ["N", 0.7201, 0.7085, 0.7409], ["N", 0.2943, 0.7124, 0.5386], ["B", 0.5479, 0.7657, 0.9056], ["O", 0.1122, 0.1669, 0.9783], ["Si", 0.0353, 0.9414, 0.473], ["B", 0.674, 0.1215, 0.6885], ["N", 0.044, 0.5818, 0.6138], ["B", 0.4235, 0.5781, 0.7257], ["N", 0.2069, 0.0449, 0.8758], ["N", 0.4774, 0.6677, 0.7424], ["O", 0.7845, 0.9504, 0.6636], ["O", 0.4982, 0.1309, 0.4784], ["B", 0.105, 0.9827, 0.7569], ["N", 0.7468, 0.4395, 0.8186], ["N", 0.6365, 0.3434, 0.5501], ["N", 0.0013, 0.2271, 0.7053], ["Si", 0.845, 0.8309, 0.5752], ["O", 0.5316, 0.6306, 0.9774], ["N", 0.2711, 0.235, 0.8991], ["B", 0.1622, 0.4554, 0.4933], ["Si", 0.0814, 0.1718, 0.6704], ["Si", 0.7231, 0.2372, 0.7307], ["O", 0.7408, 0.9205, 0.5717], ["N", 0.7933, 0.8452, 0.7896], ["N", 0.5988, 0.1855, 0.7128], ["O", 0.532, 0.2342, 0.602], ["N", 0.9654, 0.8426, 0.9663], ["Si", 0.4136, 0.2483, 0.8851], ["N", 0.5213, 0.5106, 0.4988], ["O", 0.5741, 0.5559, 0.8611], ["Si", 0.8667, 0.442, 0.6905], ["Si", 0.1579, 0.9923, 0.6868], ["B", 0.1646, 0.1384, 0.4662], ["N", 0.4601, 0.6784, 0.9062], ["Si", 0.3348, 0.9345, 0.6156], ["O", 0.8095, 0.7409, 0.6057], ["B", 0.5288, 0.8001, 0.6322], ["Si", 0.9386, 0.0931, 0.7128], ["N", 0.112, 0.749, 0.5702], ["N", 0.0877, 0.6731, 0.4969], ["N", 0.1055, 0.1702, 0.822], ["Si", 0.0371, 0.6895, 0.4507], ["O", 0.3781, 0.896, 0.4295], ["N", 0.9241, 0.0234, 0.4587], ["O", 0.0172, 0.9582, 0.8472], ["Si", 0.4205, 0.3126, 0.8217], ["Si", 0.7203, 0.0254, 0.5434], ["O", 0.9685, 0.4502, 0.7207], ["O", 0.8246, 0.8809, 0.7244], ["N", 0.0475, 0.9057, 0.5186], ["N", 0.8713, 0.8256, 0.8582], ["N", 0.1091, 0.6422, 0.9489], ["O", 0.1965, 0.1786, 0.7613], ["B", 0.4011, 0.7785, 0.5359], ["B", 0.8531, 0.8237, 0.9492], ["Si", 0.623, 0.2286, 0.9397], ["N", 0.3706, 0.7785, 0.971], ["N", 0.3517, 0.0851, 0.538], ["N", 0.6174, 0.6473, 0.8078], ["Si", 0.3884, 0.8804, 0.9372], ["Si", 0.2366, 0.6541, 0.4984], ["N", 0.6277, 0.08, 0.6525], ["O", 0.1483, 0.0245, 0.4653], ["O", 0.0532, 0.3126, 0.7734], ["O", 0.5292, 0.3693, 0.8033], ["N", 0.2595, 0.6492, 0.885], ["B", 0.7313, 0.2662, 0.5446], ["N", 0.8589, 0.0638, 0.5249], ["B", 0.7974, 0.8616, 0.6884], ["N", 0.3606, 0.5052, 0.7089], ["O", 0.1224, 0.6331, 0.4189], ["O", 0.4975, 0.5213, 0.5734], ["Si", 0.6281, 0.8469, 0.4794]]}, "definitions": "The barrier for holes is the channel's valence edge less the insulator's, and that for electrons is the insulator's conduction edge less the channel's. By our own rule, the glass's valence edge passes over one filled level for every 20 anions, which in oxides usually puts it 0.2 to 0.7 eV under the highest, and with nitrogen can put it further. Its conduction edge passes over up to as many empty levels that are spread over fewer than ten atoms.", "notes_on_the_results": {"why_null": "Most of this design's stacks have no gap, so charge can cross their interfaces and pin the line-up. The mean barriers are left null, as are those of each stack with no gap."}, "run_times": ["r²SCAN and HSE06 on the channel's crystal in our DFT code (8 atoms): 279 s on 16 vCPUs (AMD EPYC).", "melt, quench and vibrations of the glass with PET-MAD, 6 runs (138 atoms): 3,521 to 3,657 s each on 4 vCPUs (AMD EPYC).", "r²SCAN relaxation of the glass in our DFT code, with no result, 2 runs: 239 to 408 s each on 16 vCPUs (AMD EPYC, Intel Xeon).", "r²SCAN relaxation of the glass in our DFT code, 4 runs (138 atoms): 131 to 384 s each on 16 vCPUs (AMD EPYC, Intel Xeon).", "levels of the glass in our DFT code, once with HSE06 and twice with dielectric-dependent PBE0, 4 runs (138 atoms): 196 to 480 s each on 16 vCPUs (AMD EPYC, Intel Xeon).", "melt and quench of the insulator on the channel with PET-MAD, 10 runs (290 atoms): 763 to 4,277 s each on 16 vCPUs (AMD EPYC, Intel Xeon).", "r²SCAN relaxation of the stack in our DFT code, 10 runs (290 atoms): 291 to 980 s each on 16 vCPUs (AMD EPYC, Intel Xeon)."]}